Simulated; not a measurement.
{"formula": "Y3Mg3IrPd2", "space_group": "P-62m", "property": "surface energy and work function", "of": {"face": "(0 0 0 1)", "terminations": ["Y3Ir, with Mg3Pd2 at 2.07 Å beneath it as cut", "Mg3Pd2, with Y3Ir at 2.07 Å beneath it as cut"]}, "method": {"name": "r²SCAN on a slab", "program": "dft", "known_error": "In our r²SCAN tests, work functions were 0.2 eV too low on average and up to 0.7 (37 faces of 16 crystals), and five elements' mean surface energies within 21% of measurement; compounds' are untested."}, "notes": ["The surface stress is rough: in our test on one face of a metal, it went from 0.8 to 1.9 N/m with the mesh and the thickness.", "The cut breaks 19.4 Y–Mg (3.30 to 3.33 Å), 12.9 Y–Pd (3.04 Å) and 6.5 Mg–Ir (2.72 Å) bonds per nm², for the two new faces together.", "The slab's two sides differ, so its energy and stress are their means, and any pair of numbers is in the order of the terminations.", "The slab is bare and stoichiometric. A learned potential (PET-OMat) chose its cut and starting positions, from which r²SCAN relaxed it, with its middle held. A reconstruction may have been missed, and no other thickness was tried.", "The values leave out spin–orbit coupling."], "structure": {"cell": {"a": 7.324, "c": 4.136}, "sites": [["Y", "3f", 0.4032, 0, 0], ["Mg", "3g", 0.7597, 0, 0.5], ["Ir", "1a", 0, 0, 0], ["Pd", "2d", "1/3", "2/3", 0.5]], "relaxed_in": "r²SCAN", "starting_structure": "a calculated one from the Open Quantum Materials Database", "slab": {"atoms": 27, "thickness_A": 12.4, "surface_cell": {"a": 7.32, "b": 7.32, "gamma": 120.0}}}, "values": {"mean_surface_energy_J_per_m2": 1.19, "work_function_eV": [3.24, 3.49], "mean_tensile_surface_stress_averaged_over_directions_N_per_m": 0.8, "outer_atoms_move_out_from_slab_middle_A": [{"Y": -0.05, "Ir": -0.21}, {"Mg": 0.02, "Pd": -0.28}]}, "ground_state": {"method": "r²SCAN", "program": "dft", "energy_above_hull_meV_per_atom": 10, "magnetic_order": "none"}, "run_times": {"this_property": ["The learned potential PET-OMat, first guess at the structure, which DFT may not use (9 atoms): 8 s on 4 vCPUs (Intel Xeon).", "The learned potential PET-OMat, screening and relaxations of candidate slabs, 3 runs (at most 112 atoms): from 24 s (1 face) to 3.3 min (11 faces) on 16 vCPUs, summing to 4.2 min.", "r²SCAN relaxation in a fixed cell, 4 runs (cell with vacuum, 4 steps): from 23 s (27 atoms, 25 k-points) to 2.0 min (54 atoms, 18 k-points) on 16 vCPUs, summing to 3.9 min.", "r²SCAN single point, 5 runs: from 33 s (27 atoms, 64 k-points, cell with vacuum) to 1.9 min (54 atoms, 42 k-points, cell with vacuum) on 16 vCPUs, summing to 4.7 min.", "r²SCAN single point, 3 runs (9 atoms): from 27 s (1,024 k-points) to 1.9 min (1,260 k-points) on 4 vCPUs (AMD EPYC), summing to 4.2 min.", "Together these used 3.7 vCPU-hours.", "These runs were for 4 cuts of its faces together."]}}